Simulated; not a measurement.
{"formula": "LuBiO4", "space_group": "C2/c", "property": "refractive index and optical absorption", "method": {"name": "r²SCAN by independent particles, moved to HSE06's gap, without excitons, local fields, phonons or spin–orbit coupling", "program": "dft", "known_error": "In our tests on 54 crystals with direct gaps over 1.2 eV, it missed the refractive index measured below the gap by 3% on average, while Abbe numbers were about a quarter too high, and absorption near the edge was often only half the measured."}, "notes": ["If p, d or f levels of Bi form a band edge, spin–orbit coupling mixes them, which can brighten a weak or forbidden transition, though not one that parity forbids, and can shrink the spread between polarisations.", "r²SCAN puts lutetium's filled 4f level too high, so it may form the valence top here or mix into it, where a real crystal's doesn't.", "The onsets share the error of HSE06's gap. In our tests on 150 semiconductors to which it gave 1 to 4 eV, HSE06 missed the measured gap by 0.3 eV on average, and was up to about 1 eV too narrow in ionic ones.", "The remaining notes are on the crystal's structure and ground state.", "The ground state's two gaps alone don't show whether spin–orbit coupling has inverted the bands."], "values": {"refractive_index_at_long_wavelengths": 2.31, "electronic_permittivity": 5.36, "refractive_index_at_589_nm": 2.57, "refractive_index_at_589_nm_by_polarisation": {"along b": 2.45, "at 17° from a": 2.56, "at 25° from c": 2.69}, "birefringence_at_long_wavelengths": 0.147, "birefringence_at_589_nm": 0.238, "abbe_number": null, "onset_of_direct_absorption_at_1_per_μm_eV": 2.15, "onset_above_band_gap_eV": 0.12, "onset_of_direct_absorption_at_10_per_μm_eV": 2.89, "direct_absorption_at_589_nm_per_μm": 0, "efficiency_of_an_ideal_solar_cell_0.5_μm_thick_by_direct_absorption_percent": 17.7}, "structure": {"cell": {"a": 7.168, "b": 10.979, "c": 5.201, "beta": 131.79}, "sites": [["Lu", "4e", 0, 0.1341, 0.25], ["Bi", "4e", 0, 0.6064, 0.25], ["O", "8f", 0.1823, 0.2808, 0.6718], ["O", "8f", 0.248, 0.0279, 0.7609]], "relaxed_in": "r²SCAN", "starting_structure": "a calculated one from the Open Quantum Materials Database"}, "ground_state": {"method": "r²SCAN", "program": "dft", "energy_above_hull_meV_per_atom": 0, "magnetic_order": "none"}, "notes_on_the_results": {"notes": ["Every transition is moved up by 1.05 eV, which makes the least direct gap 2.11 eV, as in HSE06. The band gap in HSE06 is 2.03 eV, and without phonons nothing is absorbed between the two.", "The transition across r²SCAN's least direct gap, at Γ, is weak: its Kane energy 2|p|²/m is 0.75 eV, as a mean over polarisations. The first transition at that point whose mean Kane energy is 1 eV or more lies 0.25 eV higher.", "Some polarisation reaches 1 per μm at 2.11 eV, and at 2.47 eV all of them do, a spread of 0.36 eV.", "Up to 9 eV, the mean ε₂, smoothed, has a peak of 5.7 at 4.1 eV.", "The mean index rises by 0.1975 from 656 to 486 nm, for an Abbe number of 8.0, which doesn't count, since the crystal absorbs at or near those wavelengths.", "Sunlight (AM1.5G) offers 13.9 mA/cm² above the band gap of 2.03 eV, of which a film 500 nm thick on a mirror, with no reflection at its front, absorbs 11.1. With only the radiative loss of a perfect absorber with that gap, a film's efficiency would be 17.7%.", "The remaining notes are on the crystal's structure and ground state.", "At its size, the gap in r²SCAN is typically 20 to 40% too narrow, by our tests, and can be under half the real one."]}, "run_times": {"this_property": ["HSE06 single point with band energies (12 atoms, 112 k-points, bands at 1 k-point): 53 s on 16 vCPUs (AMD EPYC).", "r²SCAN single point with independent-particle optics, 2 runs (12 atoms, 200 k-points): 20 s (1 k-point for the optics, 26 empty bands) and 5.7 min (45 empty bands) on 4 vCPUs (AMD EPYC).", "Together these used 38 vCPU-minutes."]}}